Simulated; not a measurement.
{"formula": "C9H10AgNO3", "space_group": "P2_1", "property": "effective masses", "method": {"name": "r²SCAN+rVV10 without spin–orbit coupling or phonons, as the bare bands' conductivity masses, averaged over each edge's carriers at 300 K", "program": "The DFT code and BoltzTraP2 26.3.1"}, "notes": ["A carrier's mass is the harmonic mean over directions.", "The distance to the next band is the least at one k-point, among the states within 0.1 eV of the edge.", "A density-of-states mass gives the effective density of states at 300 K, and can lie under the conductivity mass where a band isn't parabolic.", "Coordinates of k are in the reciprocal axes of the conventional cell.", "The remaining notes are on the crystal's structure and ground state.", "r²SCAN+rVV10 puts Cu's and Ag's filled d levels too high, so such a compound's gap is typically 0.6 to 1.1 eV too narrow, and can close."], "caution": "Some of these results are doubtful; see the notes after them.", "structure": {"cell": {"a": 7.269, "b": 7.122, "c": 8.883, "beta": 100.73}, "sites": [["Ag", "2a", 0.0484, 0.0006, 0.1224], ["C", "2a", 0.0482, 0.8106, 0.4047], ["C", "2a", 0.0808, 0.4837, 0.2415], ["C", "2a", 0.0921, 0.0711, 0.7686], ["C", "2a", 0.1122, 0.2359, 0.6883], ["C", "2a", 0.2219, 0.7235, 0.4176], ["C", "2a", 0.2392, 0.5596, 0.335], ["C", "2a", 0.3004, 0.3284, 0.7041], ["C", "2a", 0.3576, 0.4417, 0.8531], ["C", "2a", 0.4419, 0.0088, 0.1398], ["O", "2a", 0.3151, 0.8871, 0.0954], ["O", "2a", 0.41, 0.4791, 0.3503], ["O", "2a", 0.4108, 0.1722, 0.1786], ["N", "2a", 0.2272, 0.5984, 0.8589], ["H", "2a", 0.0367, 0.9379, 0.4696], ["H", "2a", 0.0948, 0.3544, 0.1793], ["H", "2a", 0.2146, 0.01, 0.8406], ["H", "2a", 0.2233, 0.6793, 0.7637], ["H", "2a", 0.2772, 0.6843, 0.95], ["H", "2a", 0.303, 0.4231, 0.6077], ["H", "2a", 0.3456, 0.7841, 0.4882], ["H", "2a", 0.3552, 0.3509, 0.952], ["H", "2a", 0.4077, 0.2218, 0.7016], ["H", "2a", 0.4047, 0.3649, 0.2876]], "relaxed_in": "r²SCAN+rVV10", "starting_structure": "a measured one from the Crystallography Open Database"}, "values": {"electron_mass_mₑ": 4.6, "electron_masses_by_direction_mₑ": {"at 22° from a": 3.9, "along b": 4.7, "at 11° from [101]": 5.5}, "electron_density_of_states_mass_mₑ": 3.6, "effective_density_of_conduction_states_at_300_K_per_cm3": 1.7e+20, "conduction_bottom_at": "zone-boundary point k = (0.5, 0, 0)", "distance_to_the_next_conduction_band_eV": 0.0, "hole_mass_mₑ": 2.3, "hole_masses_by_direction_mₑ": {"along b": 1.9, "at 19° from a": 2.0, "at 19° from the normal to the ab plane": 4.1}, "hole_density_of_states_mass_mₑ": 2.2, "effective_density_of_valence_states_at_300_K_per_cm3": 8.2e+19, "valence_top_at": "zone-boundary point k = (0, 0, 0.5)", "distance_to_the_next_valence_band_eV": 0.25}, "ground_state": {"method": "r²SCAN+rVV10", "program": "dft", "energy_above_hull_meV_per_atom": 184, "magnetic_order": "none"}, "notes_on_the_results": {"on_the_method": {"known_error": "We have no test on bands as narrow as its electrons', whose masses depend strongly on the functional, and whose real carriers often hop as small polarons, while in our tests the holes' masses of nine semiconductors were 13% off HSE06's."}}, "run_times": {"this_property": ["r²SCAN+rVV10 single point with band energies, 5 runs (48 atoms, 24 k-points): from 27 s (bands at 40 k-points) to 78 s (bands at 320 k-points) on 16 vCPUs (AMD EPYC), summing to 5.2 min.", "BoltzTraP2, band interpolation and Boltzmann transport (48 atoms, 6 bands, 513 irreducible k-points): 4 s on 4 vCPUs (AMD EPYC).", "Together these used 84 vCPU-minutes."]}}